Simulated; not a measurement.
{"step": "chd* → cyclo[CH2CHCHCHCHCH]* + H*", "covered_by": "Cl*, 6 in the cell, or 6.0 a nm²", "abbreviations": {"chd": "1,3-cyclohexadiene, C6H8"}, "face": "Rh(111)", "about": "Part of a network of reactions for the thermal atomic layer deposition of Rh on itself. The slab was cut from the crystal at rev-vdW-DF2's lattice (a = 3.811 Å), and is 6.6 Å thick, with its lowest 50% of atoms held. In rev-vdW-DF2's tests of this slab with Cl, CO and an adatom, a finer k-mesh than the energies' moved an energy of adsorption by up to 0.01 eV (0.6%), a wider cell (where the site was the same) by 0.04 eV (2.1%), and more held layers by 0.06 eV (3.0%), where the percentages are of those energies' mean size. The clean slab has no moment in rev-vdW-DF2, but r²SCAN+rVV10 has a magnetic state that is 3 meV an atom lower, which isn't used.", "method": "Plane-wave PAW DFT in our DFT code. rev-vdW-DF2 made the structures and vibrations, from starts that learned potentials proposed, and r²SCAN+rVV10, optB88-vdW and RPBE are single points on those structures. optB88-vdW is close kin to rev-vdW-DF2, so their agreement shows little. RPBE has no dispersion, so it binds large fragments too weakly, to the slab and to each other. A star marks what is adsorbed. Energies are electronic, with no zero-point energy unless they say so. PET-MAD ran with D3 dispersion. The slab is Rh64, with its lowest 32 atoms held, in a cell of 1.01 nm² by 25 Å, with a dipole correction. Its k-mesh is 2×2 shifted for structures and 3×3 shifted for energies, which are extrapolated from a Gaussian smearing of 0.2 eV. Each energy had a search for lower electronic states. rev-vdW-DF2's also tested for a magnet, and the other methods have spin only where it found one. In a bond or a structure the slab's atoms are marked (s) and the layer's (l), and z is from the slab's highest atom under the layer alone. Atoms count as bonded within 1.22 times the sum of their covalent radii plus 0.1 Å, and hollows of different stacking aren't told apart. Wavenumbers are with the slab held still, so by the reduced mass the stretch of a bond to one of its atoms is too low, by up to about half where that atom is much the lighter. The layer is held still too, so the stretch of a heavy atom's bond to one of its light atoms can be several times too low. The layer's copies are spectators, and whatever the equation names is added to them. Every structure has that same count, which stay whole on the slab but are arranged anew, and its energy is taken against the layer alone, as its own search arranged it, which needn't be the lowest way. What is added can squeeze the spectators into the rest of a small cell, which can cost more than on a wide face at this coverage. Only a metal atom that is added, bare or in a complex, may bond to spectators, and not if one of its ligands is their like. Any other bond to one counts as another species, and so as another step. Whether such a layer would form, or last at a process's temperature, isn't tested here. Each reactant and product is at its lowest found, in a cell of its own with the whole layer.", "the_layer_alone_in_rev-vdW-DF2": {"copies_by_their_bonds": {"Cl to 3 Rh": 4, "Cl to 2 Rh": 2}}, "search": "The learned potential PET-MAD began 18 scans and 40 guesses with the bonds half made, tried tops in 64 further arrangements of the spectators, and refined the lowest. DFT tried 3 of its lowest paths, and a lower one may exist. Moves between sites, of the spectators too, are taken to be faster than the step.", "known_errors": ["Against 15 barriers of small molecules on Ru, Rh, Ir and NiAl, derived from measurements (three are those of functionals that match molecular beams, one of them RPBE), the mean absolute error was 0.41 eV (46% of the mean size) in rev-vdW-DF2, 0.50 (55%) in r²SCAN+rVV10, 0.35 (39%) in optB88-vdW and 0.16 (18%) in RPBE. On average rev-vdW-DF2 put the 7 from the gas 0.56 eV (77%) too low, the 5 splittings on the surface 0.29 eV (31%) too low and the 3 recombinations 0.28 eV (22%) too high. In rev-vdW-DF2, 29 differences between them of over 0.2 eV (0.87 on average) were 58% off, and 86% had the right sign. So rev-vdW-DF2 missed our pass mark (0.2 eV and 25%, with differences under 50% off and 85% right in sign). RPBE met it. Trends between faces are barely tested. No measured case had a halogen, a precursor or a large ligand, or was on Mo or a silicide.", "That check is of clean faces. Among spectators only two values were checked, water's binding among O on Ru and CO's barrier to burning among O on Rh (with 0.44 of a layer, against the measured 0.5), and the mean absolute error was 0.18 eV (20% of the mean size) in rev-vdW-DF2, 0.33 (37%) in r²SCAN+rVV10, 0.18 (21%) in optB88-vdW and 0.27 (30%) in RPBE. These are too few for a pass.", "A lower arrangement may exist. A fragment that is no step's reactant has seldom had such a start.", "Of 161 random states and tops on covered faces, a search twice as long from another seed found one lower by over 0.1 eV for 29 (18%), by 1.12 eV at most, and only a higher one for 25. It found one for 1 of the 2 that had none.", "In 14 random cases with no spin in the narrower cells, VASP's r²SCAN+rVV10 gave the saddles' heights over their two ends within 0.008 eV of this program's on average (1.0% of their mean size), and 0.04 eV at worst."], "outcome": "The top is a saddle that was converged on DFT's forces, with a negative curvature along its mode. DFT relaxations from its two sides gave the structures before and after it. Those could stop at 0.05 eV/Å, so either may be a shelf and no true minimum.", "top_above_the_reactants_eV": {"covered": {"rev-vdW-DF2": 0.23, "r²SCAN+rVV10": 0.16, "optB88-vdW": 0.35, "RPBE": 0.43, "range": "0.27 eV, 92% of their mean size (0.19 eV without RPBE)"}, "clean": {"rev-vdW-DF2": 0.29, "r²SCAN+rVV10": 0.28, "optB88-vdW": 0.32, "RPBE": 0.31}}, "top_above_the_free_molecule_eV": {"covered": {"rev-vdW-DF2": -0.97, "r²SCAN+rVV10": -1.32, "optB88-vdW": -0.87, "RPBE": 1.31, "range": "2.63 eV, 235% of their mean size (0.45 eV without RPBE)", "signs": "differ, but only by RPBE's"}, "clean": {"rev-vdW-DF2": -2.11, "r²SCAN+rVV10": -2.53, "optB88-vdW": -1.98, "RPBE": -0.39}}, "rise_of_the_top_from_the_clean_face_eV": {"rev-vdW-DF2": 1.14, "r²SCAN+rVV10": 1.21, "optB88-vdW": 1.11, "RPBE": 1.7, "range": "0.59 eV, 46% of their mean size (0.10 eV without RPBE)", "signs": "agree"}, "rates": {"about": "By transition-state theory, at kT/h over the highest in free energy of the top and the two sides, with no tunnelling, diffusion or count of equivalent paths. Where two fragments meet, a constant is per site, and is to be multiplied by both coverages. The adsorbate's atoms vibrate harmonically on a rigid slab, with imaginary modes and those under 50 cm⁻¹ raised to that, which understates the entropy of what is loosely bound. They leave out the layer's own vibrations and the entropy of its arrangements. The products apart have no energy here, so no rise to them is counted.", "°C": [200, 300, 400], "forward": {"rev-vdW-DF2_zero_point_change_to_the_top_eV": -0.15, "rev-vdW-DF2_prefactor_over_the_top_at_300_°C_per_s": "4.7e+12", "log10_rate_constant_per_s": {"rev-vdW-DF2": [11.7, 11.9, 12.1], "r²SCAN+rVV10": [12.5, 12.5, 12.6], "optB88-vdW": [10.5, 10.9, 11.2], "RPBE": [9.6, 10.2, 10.6], "range": [2.9, 2.3, 2.0], "range_without_RPBE": [2.0, 1.6, 1.4]}}, "from_the_gas": {"about": "Of an ideal gas that is trapped at every collision, and then either leaves or takes this step, on 15 sites a nm². It assumes a free way to where the path begins, which may be a ready hole in the layer, so the real chance may be orders of magnitude lower.", "collisions_per_site_and_s_at_10_Pa": [9000.0, 8200.0, 7600.0], "log10_chance_per_collision_if_the_way_in_is_free": {"rev-vdW-DF2": [0.0, 0.0, 0.0], "r²SCAN+rVV10": [0.0, 0.0, 0.0], "optB88-vdW": [0.0, 0.0, 0.0], "RPBE": [-19.4, -17.0, -15.3], "range": [19.4, 17.0, 15.3], "range_without_RPBE": [0.0, 0.0, 0.0]}}}, "in_rev-vdW-DF2": {"apart": {"chd*": "C to 1 Rh (×4)", "H*": "H to 3 Rh"}, "along_the_path": {"before": {"eV_against_the_top_on_the_structures_mesh": -0.02, "parting_C10–H12_Å": 1.24, "bonded": "C to 1 Rh (×5); H to 1 Rh"}, "top": {"eV_against_the_top_on_the_structures_mesh": 0.0, "parting_C10–H12_Å": 1.45, "bonded": "C to 1 Rh (×5); H to 2 Rh"}, "after": {"eV_against_the_top_on_the_structures_mesh": -0.19, "parting_C10–H12_Å": 2.13, "bonded": "C to 1 Rh (×5); H to 3 Rh"}}, "at_the_top": {"bonds_to_the_slab_Å": {"C1–Rh(s)": [2.19], "C3–Rh(s)": [2.21], "C5–Rh(s)": [2.14], "C10–Rh(s)": [2.3], "H12–Rh(s)": [1.71, 1.89], "C13–Rh(s)": [2.17]}, "own_bonds_Å": {"C1–C3": 1.42, "C3–C5": 1.47, "C5–C7": 1.51, "C7–C10": 1.51, "C1–C13": 1.46, "C10–C13": 1.44}, "bader_charge_e": 0.07, "bader_charges_e": {"C1": -0.08, "C3": -0.08, "C5": -0.08, "C7": 0.05, "C10": -0.07, "C13": -0.08}, "work_function_eV": {"the_layer_alone": 5.45, "with_it": 4.93}, "wavenumbers_cm-1": "425i 148 160 194 269 326 347 401 479 499 543 581 610 814 819 841 875 901 915 937 966 998 1053 1085 1117 1130 1159 1247 1295 1339 1355 1381 1412 1430 1548 2851 3013 3023 3026 3071 3081 3088", "to_the_nearest_spectators_Å": ["H14–Cl(l) 2.52", "H12–Cl(l) 2.53", "H4–Cl(l) 2.56"], "structure_Å": "C1 0.00 0.00 2.21; H2 -1.02 -0.13 2.57; C3 0.88 -1.12 2.15; H4 0.48 -2.09 2.45; C5 2.33 -0.91 2.15; H6 2.89 -1.80 2.45; C7 2.75 0.34 2.90; H8 3.83 0.50 2.84; H9 2.51 0.20 3.98; C10 1.96 1.54 2.44; H11 2.24 2.51 2.88; H12 2.74 1.80 1.24; C13 0.55 1.35 2.21; H14 -0.12 2.17 2.47; Rh(s) 0.07 -0.69 0.14; Rh(s) 2.76 -0.72 0.06; Rh(s) 1.37 1.68 0.22; Rh(s) 4.15 1.63 -0.01; Cl(l) -2.57 1.90 1.98; Cl(l) 5.01 2.62 2.00; Cl(l) 1.84 -4.20 1.98"}}, "notes": ["On the clean face, the saddle's mode hardly changes the reacting C–H distance, so it's mainly another motion, such as a turn, a slide or an approach to the slab.", "In RPBE the reactant lies above the free molecule at this structure, so barriers and rates from that state mean little there."], "doubts": ["The barrier to getting through the layer from the gas has no estimate here, and may be what limits this step."], "run_times": ["a search for a fragment's layers with the learned potential PET-MAD (80 atoms): 1,320 s on 16 vCPUs (AMD EPYC).", "anneals by molecular dynamics, and relaxations with a learned potential, and not DFT (70 atoms): 82 s on one shared H100.", "relaxations with a learned potential, and not DFT (70 atoms): 1 s on one shared H100.", "rev-vdW-DF2 relaxation of a slab in our DFT code, 5 runs (70 atoms): 43 to 131 s each on 16 vCPUs (AMD EPYC, Intel Xeon).", "rev-vdW-DF2 single point on a slab in our DFT code, with a search for lower electronic states, 4 runs (70 to 84 atoms): 23 to 310 s each on 16 vCPUs (AMD EPYC).", "a search for a fragment's poses with the learned potential PET-MAD (78 atoms): 771 s on 16 vCPUs (AMD EPYC).", "a search for a step's saddles with the learned potential PET-MAD, 2 runs (78 to 84 atoms): 561 to 873 s each on 16 vCPUs (AMD EPYC, Intel Xeon).", "a search for a fragment's poses among spectators with the learned potential PET-MAD (84 atoms): 337 s on 16 vCPUs (Intel Xeon).", "rev-vdW-DF2 search for a saddle and its ends in our DFT code, with the learned potential PET-MAD choosing the steps (84 atoms): 888 s on 16 vCPUs (Intel Xeon).", "r²SCAN+rVV10 single point on a slab in our DFT code, with a search for lower electronic states, 2 runs (70 to 84 atoms): 138 to 159 s each on 16 vCPUs (AMD EPYC).", "optB88-vdW single point on a slab in our DFT code, with a search for lower electronic states, 2 runs (70 to 84 atoms): 42 to 47 s each on 16 vCPUs (AMD EPYC).", "RPBE single point on a slab in our DFT code, with a search for lower electronic states, 2 runs (70 to 84 atoms): 34 to 60 s each on 16 vCPUs (AMD EPYC).", "rev-vdW-DF2 force constants of an adsorbate by finite differences in our DFT code, 3 runs (84 atoms): 378 to 1,622 s each on 16 vCPUs (AMD EPYC, Intel Xeon)."]}